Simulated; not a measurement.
{"formula": "Cu2InAlSe4", "space_group": "I-42m", "property": "point defect", "of": {"defect": "Nd on In's site"}, "method": {"name": "HSE06 supercell at one k-point, with the atoms held where r²SCAN left them after a search in PBEsol, and corrected for its size, with the 4f electrons of Nd held in the core, as many as Nd³⁺ has", "program": "VASP 6.6.1, with our DFT code for the band gap and the permittivities, and pydefect 0.10.1 for the correction", "known_error": "This sort of defect wasn't checked systematically, but donors' levels deeper than 0.1 eV were 0.3 eV from measured ones on average, and anion vacancies' 0.5 eV; any level at which the 4f shell of Nd gains or loses an electron is missing, and so is any charge that needs one."}, "notes": ["Charges from +2 to −2 were calculated, in a supercell of 48 atoms whose images lie 10.6 Å apart. There, at one mean-value k-point, away from Γ, VASP relaxed 17 defect structures with PBEsol, and then, with r²SCAN, the best at each charge that the defect held. A relaxation stops, often at its first step in the second functional, once it is predicted to gain under 4 meV more in the first or 8 meV in the second, and that gain is counted. One that runs out of steps may have up to 50 meV left. The size correction (after Kumagai and Oba) uses a static permittivity of 9.9 to 10.8 by axis, from our DFT code's perturbation theory with r²SCAN. That functional gives this crystal a direct gap of only 0.43 eV, so the permittivity is a rough one, from a coarse k-mesh that avoids the points of high symmetry.", "VASP then ran HSE06 on one of the defect's structures and on the perfect cell, with the atoms held. Those are the states that were stable in r²SCAN or might become so, and the hybrid hasn't tested any other charge. The valence-band top is the perfect cell's highest level, moved by r²SCAN's step from its k-point to the true top, and the gap of 1.2 eV is HSE06's by our DFT code.", "The 4f electrons of Nd are held in the core, so any band edge, level or trapping that they would bring is left out.", "An electron that might trap itself beside it wasn't sought. Only the nearest neighbours are listed, so longer bonds may be left out.", "The remaining notes are on the crystal's structure and ground state.", "r²SCAN puts Cu's and Ag's filled d levels too high, so such a compound's gap is typically 0.6 to 1.1 eV too narrow, and can close."], "caution": "Some of these results are doubtful; see the notes after them.", "values": {"host_band_gap_eV": 1.18, "stable_charges": [0], "transition_levels": []}, "structure": {"cell": {"a": 5.694, "c": 11.354}, "sites": [["Cu", "4d", 0, 0.5, 0.25], ["In", "2a", 0, 0, 0], ["Al", "2b", 0, 0, 0.5], ["Se", "8i", 0.2341, 0.2341, 0.3673]], "relaxed_in": "r²SCAN", "starting_structure": "a calculated one from the Alexandria database"}, "ground_state": {"method": "r²SCAN", "program": "our DFT code", "energy_above_hull_meV_per_atom": 5, "magnetic_order": "none"}, "notes_on_the_results": {"notes": ["The defect is neutral at every Fermi level, with no level found in the gap. No positive state was found to be stable in the gap. No negative state was found to be stable in the gap.", "Counting from the valence-band top, the study from r²SCAN's energies, in the same gap, has no level in the gap.", "At a charge of 0, it has 4 Se at 2.81 Å, where In had 4 Se at 2.62 Å.", "Another form of this crystal is 1 meV per atom lower, so this one may be unstable to a distortion that this supercell can't hold."]}, "run_times": {"this_property": ["Our DFT code, r²SCAN single point (8 atoms, 75 k-points): 9 s on 4 vCPUs (Intel Xeon).", "Our DFT code, HSE06 single point with band energies (8 atoms, 75 k-points, bands at 1 k-point): 45 s on 16 vCPUs (Intel Xeon).", "Our DFT code, r²SCAN single point with band energies (8 atoms, 5×5×5 k-mesh, bands at 4 k-points): 9 s on 4 vCPUs (Intel Xeon).", "Our DFT code, r²SCAN DFPT permittivity and Born charges with their ground state (8 atoms, 75 k-points): 17 min on 4 vCPUs (Intel Xeon).", "Our DFT code, r²SCAN DFPT Γ-point phonons with their ground state (8 atoms, 75 k-points): 16 min on 16 vCPUs (Intel Xeon).", "pydefect, finite-size charge corrections, 14 runs: 2 to 5 s each on 4 vCPUs, summing to 40 s.", "Its runs, timed or not, include those on the perfect crystal, and the semilocal search for the defect's structures."]}}